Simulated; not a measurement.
{"formula": "Y3Al2Ge4", "space_group": "C2/m", "property": "Bader charges", "method": {"name": "r²SCAN, with Bader's analysis of the density", "program": "our DFT code", "known_error": "In our tests on over 100 crystals, our DFT code's and VASP's mean charges of an element differed by 0.01 e in the median, and by about 0.3 e at most, in perchlorates, where our DFT code's match a calculation with all the electrons."}, "notes": ["Sites are numbered by element in the order of the structure's list, and are given only where an element's atoms differ by 0.05 e or more.", "A Bader charge is not an oxidation state: in a salt it's usually smaller, and in an alloy it also counts how the atoms share the space.", "Our own script averages the atoms' charges, and gives any maximum of the density on a bond between two like atoms of a non-metal or metalloid to those atoms.", "Electrons between the atoms, as in an electride, count as an atom's unless the density has a maximum there."], "structure": {"cell": {"a": 15.077, "b": 4.146, "c": 6.717, "beta": 112.08}, "sites": [["Y", "2a", 0, 0, 0], ["Y", "4i", 0.1351, 0, 0.578], ["Al", "4i", 0.3283, 0, 0.0193], ["Ge", "4i", 0.2104, 0, 0.2221], ["Ge", "4i", 0.5002, 0, 0.693]], "relaxed_in": "r²SCAN", "starting_structure": "a calculated one from the Alexandria database"}, "values": {"mean_charges_e": {"Y": 1.64, "Al": 1.49, "Ge": -1.98}, "charges_of_unlike_sites_e": {"Ge1": -2.24, "Ge2": -1.72}, "mean_basin_volumes_Å3": {"Y": 16.3, "Al": 10.1, "Ge": 31.4}}, "ground_state": {"method": "r²SCAN", "program": "our DFT code", "energy_above_hull_meV_per_atom": 0, "magnetic_order": "none"}, "run_times": {"this_property": ["Our DFT code, r²SCAN single point with Bader charges (9 atoms, 480 k-points): 15 s on 16 vCPUs (AMD EPYC)."]}}